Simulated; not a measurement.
{"formula": "TlCr(SeO4)2", "space_group": "P-3", "property": "magnetic ordering temperature, exchange couplings and magnons", "method": {"name": "r²SCAN fit to collinear orders' energies, with a classical Monte Carlo", "program": "The DFT code and UppASD 6.0.2", "known_error": "On insulators in our tests, it came within a quarter of the measured ordering temperature for 8 of 17, and was mostly too high."}, "notes": ["These values belong to the calculated collinear order, which may well not be the real one, and another order would have others.", "The couplings are from the energies of collinear orders, with the relaxed crystal held. 6 runs were made, in cells of up to 24 atoms. The k-meshes have 24 to 36 points.", "The model leaves out anisotropy, which can hold a collinear order against a small gain.", "The Curie–Weiss temperature is much rougher than an ordering temperature, and can have the wrong sign where couplings compete.", "A coupling's neighbours are the number of such pairs that an atom of its first site has, on average.", "With the same couplings, quantum spins S would have mean-field and Curie–Weiss temperatures (S + 1)/S times as large as these classical ones.", "For Cr, Mn, Fe and Ni, r²SCAN's couplings are about 1.2 to 2.2 times too strong (judging by Alaei et al., arXiv:2504.15764). Classical spins order too low, which partly hides that in the temperature.", "The values leave out spin–orbit coupling.", "The remaining notes are on the crystal's structure and ground state.", "r²SCAN can choose the wrong magnetic order, or give one to a crystal that really has none."], "caution": "Some of these results are doubtful; see the notes after them.", "values": {"neel_temperature_K": null, "mean_field_temperature_K": null, "curie_weiss_temperature_K": -2.4, "model_keeps_the_order": false, "magnon_bandwidth_meV": null, "mean_spins_with_what_they_induce_μB": {"Cr": 3.0}, "chief_couplings": [{"pair": "Cr–Cr", "distance_Å": 4.95, "neighbours": 6, "spins": "67% opposed", "J_meV": -0.1}, {"pair": "Cr–Cr", "distance_Å": 8.53, "neighbours": 2, "spins": "opposed", "J_meV": 0.0}]}, "structure": {"cell": {"a": 4.945, "c": 8.528}, "sites": [["Tl", "1a", 0, 0, 0], ["Cr", "1b", 0, 0, 0.5], ["Se", "2d", "1/3", "2/3", 0.2998], ["O", "2d", "1/3", "2/3", 0.1097], ["O", "6g", 0.0323, 0.3342, 0.3616]], "relaxed_in": "r²SCAN", "starting_structure": "a calculated one, made by putting other elements into a structure from the Materials Project or the Crystallography Open Database and relaxing it with the learned potential PET-OMat"}, "ground_state": {"method": "r²SCAN", "program": "dft", "energy_above_hull_meV_per_atom": 8, "magnetic_order": "antiferromagnetic", "kind_of_order_is_decided_in_this_method": false}, "notes_on_the_results": {"notes": ["They are fitted to E = −Σ J e·e over pairs of unit vectors, so a positive J favours parallel spins. There are 2 couplings, out to 8.5 Å, which take in those of longer bonds. The fit misses the energies by 0.00 meV per spin, where those energies span 0.41 meV per spin.", "All of one atom's couplings add up to: Cr +0.21 meV. In such a sum each counts as positive where it favours this order. In the model, parallel spins lie 0.41 meV per spin above this order, with the structure held.", "Cooled in UppASD, the model ends in a spiral or canted state, 0.05 meV per spin below this order. That gain is 32.4% of the cooled state's energy. In that state the Cr–Cr pairs at 4.95 Å that are parallel in this order have a mean cosine of −0.50, and the Cr–Cr pairs at 4.95 Å that are opposed in this order have a mean cosine of −0.50.", "In a classical Monte Carlo (UppASD) the cooled state orders at 0.47 K, against 1.2 K in mean field. Since that state isn't the collinear order that was calculated, neither of its temperatures is given as a value. In one direction its order has next to no stiffness, since its layers or chains are hardly coupled or since couplings cancel, and a lone layer or chain of such spins never quite orders. So the Monte Carlo's figure is only an estimate: the temperature at which the order spreads across the finite sample that was simulated, or across one of its layers. Whether and where the real crystal orders would depend on its anisotropy and on quantum fluctuations, which are left out.", "The remaining notes are on the crystal's structure and ground state.", "The magnetic order is undecided, since the lowest states are too close to rank with confidence.", "Without a U, the gap in r²SCAN of a compound with moments on an open d shell can be several times too narrow."]}, "run_times": {"this_property": ["r²SCAN single point, 4 runs (24 atoms, spin-polarised): from 6 s (24 k-points) to 13 s (36 k-points) on 16 vCPUs, summing to 36 s.", "r²SCAN single point, 2 runs (24 atoms, 36 k-points, spin-polarised): 10 s each on 4 vCPUs (AMD EPYC).", "UppASD, classical Heisenberg Monte Carlo temperature scan with the model's ground state (2 spins and 8 couplings per cell, supercells of some thousands of spins): 22 s on 16 vCPUs (AMD EPYC).", "Together these used 17 vCPU-minutes."]}}